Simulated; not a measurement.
{"formula": "Na2BaTi2Si4O14", "space_group": "Ima2", "property": "spontaneous polarisation and its reversal", "method": {"name": "r²SCAN, by the Berry phase along a path from a relaxed non-polar structure, at 0 K", "program": "The DFT code, with our own scripts for that structure, the path, the branch and the barrier", "known_error": "In our tests on 22 ferroelectric phases, the polarisation at 0 K was typically 28% from the one measured at finite temperature and usually too high, by half or more in all five with barriers under 5 meV per atom. At worst it was 6.6 times the measured one in SrBi₂Ta₂O₉ and 3.5 times in Sn₂P₂S₆, or 1.9 and 2.3 times other published values, which we took up only after seeing those misses. No measurement tests the barrier or the field."}, "notes": ["The polarisation is the change from the reference, a non-polar structure halfway to the reversed crystal, on the one branch that the Berry phase follows over 6 points of a path from there to the crystal, which are interpolated and not relaxed. It is the charge that this route carries, and one that moves other atoms, or turns whole molecules, can give another size or the opposite sign.", "The reference was relaxed with its symmetry held, and is given with its own axes, origin and order of sites.", "The shifts of the crystal's sites run from the reference to the crystal, and are measured from the mean of the O atoms.", "The reference is the top of the path. Another route could be easier.", "The ideal field comes from the path's steepest slope of the energy against the polarisation, with the whole crystal turning over at once. Real crystals switch at far lower fields, by moving the walls between domains, if they don't break down first.", "References were sought only in the crystal's primitive cell. An antipolar order that needs a larger cell wasn't tried, and could lie far lower, even below the crystal.", "The remaining notes are on the crystal's structure and ground state.", "In a wide-gap oxide of Ti, V, Nb, Ta, Mo or W, the gap in r²SCAN is typically 0 to 15% below the measured edge of absorption, by our tests."], "caution": "Some of these results are doubtful; see the notes after them.", "structure": {"cell": {"a": 10.413, "b": 13.918, "c": 8.1}, "sites": [["Na", "4a", 0, 0, 0], ["Na", "4b", 0.25, 0.1509, 0.0064], ["Ba", "4b", 0.25, 0.7489, 0.5015], ["Ti", "4b", 0.25, 0.5316, 0.7725], ["Ti", "4b", 0.25, 0.5333, 0.2747], ["Si", "8c", 0.0297, 0.1445, 0.2962], ["Si", "8c", 0.0298, 0.1452, 0.6925], ["O", "4b", 0.25, 0.5343, 0.9838], ["O", "4b", 0.25, 0.5474, 0.4856], ["O", "8c", 0.0367, 0.1409, 0.4943], ["O", "8c", 0.0892, 0.2492, 0.2422], ["O", "8c", 0.1173, 0.0659, 0.7809], ["O", "8c", 0.1192, 0.0647, 0.2121], ["O", "8c", 0.1188, 0.6387, 0.7383], ["O", "8c", 0.1191, 0.6405, 0.2478]], "relaxed_in": "r²SCAN", "starting_structure": "a calculated one from the Materials Project"}, "values": {"spontaneous_polarisation_μC_per_cm2": 24.6, "switching_barrier_upper_bound_meV_per_atom": 19.0, "polar_well_depth_upper_bound_meV_per_atom": 19.0, "ideal_switching_field_upper_bound_MV_per_cm": 15.7, "its_components_along_the_axes_μC_per_cm2": {"c": 24.6}, "quanta_between_branches_μC_per_cm2": {"c": 22.1}, "shifts_along_the_polarisation_Å": {"Na1": 0.06, "Na2": 0.11, "Ba": 0.07, "Ti1": 0.26, "Ti2": 0.24, "Si1": 0.05, "Si2": -0.02, "O1": -0.07, "O2": -0.06, "O3": 0.01, "O4": -0.01, "O5": 0.01, "O6": 0.05, "O7": 0.07, "O8": -0.07}, "reference_band_gap_eV": 3.06, "reference_energy_above_the_crystal_meV_per_atom": 19.0, "reference_structure": {"space_group": "Imma", "cell": {"a": 7.838, "b": 10.495, "c": 13.987}, "sites": [["Na", "4a", 0, 0, 0], ["Na", "4e", 0, 0.25, 0.1511], ["Ba", "4e", 0, 0.25, 0.751], ["Ti", "8i", 0.2475, 0.25, 0.9679], ["Si", "16j", 0.2026, 0.0293, 0.3552], ["O", "4e", 0, 0.25, 0.5373], ["O", "4e", 0, 0.25, 0.9545], ["O", "8g", 0.25, 0.0894, 0.25], ["O", "8h", 0, 0.0333, 0.3622], ["O", "16j", 0.2128, 0.1196, 0.0659], ["O", "16j", 0.2369, 0.1175, 0.8606]]}}, "ground_state": {"method": "r²SCAN", "program": "dft", "energy_above_hull_meV_per_atom": 15, "magnetic_order": "none"}, "notes_on_the_results": {"notes": ["The path has a gap at every point that was calculated.", "The search went on to far references, which take a large shear, or a shift of over 1.2 Å for some atom or 0.56 Å as a root mean square. Their paths' values are printed only for comparison, since a real crystal may well not switch by so long a route.", "A far one, in space group Imma, lies 370 meV per atom above the crystal. Its unrelaxed path's barrier is 420 meV per atom, and it carries 8.6 μC/cm².", "A far one, in space group Imma, lies 370 meV per atom above the crystal. Its unrelaxed path's barrier is 424 meV per atom, and it carries 57.7 μC/cm²."]}, "run_times": {"this_property": ["r²SCAN relaxation, 5 runs (46 atoms): from 10 s (16 k-points, 2 steps) to 32 s (3×3×3 k-mesh, 13 steps) on 16 vCPUs (AMD EPYC), summing to 2.0 min.", "r²SCAN single point, 3 runs (46 atoms, 72 k-points): 16 to 20 s each on 16 vCPUs (AMD EPYC), summing to 55 s.", "r²SCAN single point with band energies, 6 runs (46 atoms): from 13 s (3×3×3 k-mesh, bands at 8 k-points) to 20 s (3×3×3 k-mesh, bands at 35 k-points) on 16 vCPUs, summing to 99 s.", "r²SCAN single point with Berry-phase polarisation, 26 runs (46 atoms, 4×4×4 k-mesh): 16 to 49 s each on 16 vCPUs, summing to 12 min.", "The learned potential PET-OMat, screening of polarisation-switching paths (46 atoms, 2 paths): 33 s on 4 vCPUs (AMD EPYC).", "Together these used 4.4 vCPU-hours."]}}